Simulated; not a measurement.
{"film": "amorphous Ga₂O₃", "defect": "one N in place of an O", "series": "N atoms in place of O in amorphous Ga₂O₃, from site to site", "method": "Plane-wave PAW DFT in our DFT code, at the one k-point (¼, ¼, ¼) and at the film's own fixed lattice. r²SCAN found the structures, with the middle of a smooth cutoff at 330 eV in the searches and then at 540 eV. HSE06, DD-PBE0 and HISS are single points at those structures, at 510 eV. DD-PBE0 has 1/ε∞ = 0.307 of exact exchange, by the film's calculated ε∞, and HISS is a double range-separated hybrid. An even number of electrons was relaxed without spin, and then tested for a lower magnetic state in r²SCAN, but not in the hybrids. \"HSE06, relaxed\" is no single point, but has each structure converged again in HSE06. At each charge DFT relaxed starting structures about the site. Where a first round of those gave a form of the wanted sort, with an even number of electrons, a learned potential proposed more. The lowest form of that sort was taken, which needn't be the lowest in the cell. Where hops were searched, it then settled, step by step, into any lower minimum that it reaches with its charge kept, either over less than 0.2 eV or, if that minimum is no hop away, by a way no higher than its lowest hop. The film wasn't annealed about it. At −1 it's the ion N³⁻ at the chosen O's site, or within 2.5 Å of it. At 0 that N has one hole, and at +1 it's bonded to a neighbouring O, wherever the two then lie. A lone N with two holes, or one that is bonded to several O, wasn't searched. A single hole counts as trapped if two atoms have at least 0.45 of its spin in r²SCAN, by Hirshfeld's moments. r²SCAN tends to spread a hole, and to distort the film too little about it. It may find none where a hybrid would, and the hybrids' single points may bind one too weakly. That, or a missed form, would make the correlation energy U too low. A formation energy has the Fermi level at the same method's conduction edge, counts N from ½N₂ and O from ½O₂ at rest, and has Kumagai and Oba's correction for a charge's images. A level (q/q′) is the Fermi level at which those charges' lowest forms tie. Unless they say otherwise, levels are counted from the same method's conduction edge in the perfect cell, with its atoms at rest, so a positive one is in the band. The valence edge is that cell's highest filled level, and a level under it means that the holes would rather be in the band. Two charges' forms may lie at different places, and what is calculated from both then includes the energy of that move. The edges are from a 2×2×2 mesh through Γ. Electrons that spread over more than a quarter of the atoms are the band's, and give no value. Atoms' charges and spins, lengths and harmonic wavenumbers are r²SCAN's, the last with all but the defect's own atoms held. A free energy adds the ideal gases, those atoms' modes and an O₂'s spin states, less the chosen O's three modes for each O of the film that those atoms include or replace, and no other change in the film's vibrations or edges. To see whether the glass itself had relaxed, each of r²SCAN's forms was undone and relaxed, which can miss a gain. A form one hop away wasn't, and may include one. It's the end of a hop that was recorded, and others may end lower. In, Ga and Zn count as bonded to O, F or N within 2.65, 2.35 and 2.5 Å, and to Cl within 0.35 more. Two anions are bonded within 2.1 Å, or 2.3 with Cl. A metal's count of O leaves out an added O₂. Its bond to O is broken or made if it passes that length by 0.15 Å on both sides. Coordinates are in Å from the middle of the defect's anions, or from the O that has most of a lone hole, as are a form's distances to the chosen site and to other forms. The film's change leaves out any atom that is added or taken out, with its bonds.", "film's_making": "The film is modelled by 8 cubic, periodic and stoichiometric cells of 180 atoms, with no surface and no hydrogen of their own. A learned potential cooled each from a melt, at 10 K/ps from 1,900 to 700 K, at no pressure. r²SCAN relaxed the cells to zero pressure, though a cube keeps a shear stress of about 1 GPa, and aged them: it put a vacancy (neutral, and +2) or a proton at each O, or a hydride beside each metal atom, relaxed, undid that and relaxed again, and kept any form that was over 0.04 eV lower with no O–O or metal–metal bond. A wider search can still find lower ones. A sputtered or ALD film isn't made so, and its structure may differ.", "known_errors": "At 30 sites of ten such defects in three compositions, r²SCAN's search was repeated with up to twice the starts and other random shakes. Of their 55 forms, 51 kept their energy within 0.05 eV. The other four differed by 0.3 to 0.5 eV (20 to 35% of r²SCAN's mean gap), two each way, so a search can miss a lower form. In cells four times as large, relaxed again in r²SCAN at the lower cutoff and with no new search, 55 formation energies moved by 0.13 eV, and 39 levels by 0.12 (root mean squares; both about 9% of that gap). Those of charged added O, of two holes and of two trapped electrons moved by up to 0.5. At the same structures, 16 r²SCAN levels differed in VASP by 0.04 eV, and 47 formation energies by 0.08 (root mean squares; 3 and 6% of that gap). From each method's conduction edge, 27 two-electron levels of added O, and of N, F or Cl in an O's place, lay on average 0.60 eV higher in r²SCAN than in the RPA with G₀W₀'s edge, and 0.42 higher in HSE06 (20 and 14% of G₀W₀'s gap). DD-PBE0's and HISS's differed from the RPA's by 2 and 4% of it (root mean squares).", "lab_check": "No energy or level of this defect in an amorphous film was compared with a measurement, so those and their trends with composition are unchecked. In crystals, the enthalpies of making Zn₃N₂, GaN and InN from their metals' oxides and N₂, with O₂ given off, were compared with measured ones, at 298 K and with r²SCAN's harmonic modes. HSE06's were 8% too low (0.39 eV for each N; a root mean square), which misses our bar of 0.2 eV, DD-PBE0's 8%, r²SCAN's 6% and HISS's 3%. HSE06's changes between metals were off by 22% of the measured changes, within our bar of 50%. In crystalline ZnO, the (0/−1) level's depth under the conduction edge was compared with a measured optical threshold. HSE06's was 45% too shallow (0.95 eV), which misses our bar of 0.3 eV, r²SCAN's 72%, DD-PBE0's 30% and HISS's 27%, though a threshold can overstate a level's depth. There HSE06 puts most of the neutral form's hole on N, as is observed. The level's change between oxides is unchecked. HSE06's gap of amorphous InGaZnO₄ is 21% under measured ones, and DD-PBE0's and HISS's are 8 to 9% over.", "cell": {"atoms": "Ga72 O108", "side_Å": 12.8, "film's_density_g/cm³": 5.26}, "site": "cell 7, site 179 (Ga3), an O that was chosen at random, apart from its cell's others, though its defect then led to a lower form of the cell", "that_O_in_the_perfect_film": {"its_metals_(and_how_many_O_each_has)": "Ga at 1.86 Å (4 O), Ga at 1.90 Å (5 O), Ga at 1.92 Å (5 O)", "Bader_charge_e": -1.31, "electron's_potential_energy_over_the_mean_at_O_eV": 0.03, "atoms_within_3.5_Å_of_it_xyz": "O 0.00 0.00 0.00; Ga -0.99 -1.22 -0.99; Ga -0.35 -0.60 1.77; Ga -0.89 1.69 0.11; O -1.46 0.97 1.90; O -0.57 2.10 -1.73; O -0.63 -0.60 -2.70; O -2.71 -0.60 -0.69; O -1.78 -1.80 1.44; O 1.11 0.05 2.75; O 0.52 -2.35 2.02; O -0.70 -3.02 -0.66; Ga 0.21 1.01 -3.01; O -0.01 3.22 0.87; O -2.73 2.18 -0.09"}, "cell's_gap_eV": {"r²SCAN": 2.12, "HSE06": 3.27, "DD-PBE0": 4.57, "HISS": 4.33, "HSE06, relaxed": 3.29}, "calculated_static_permittivity_in_the_correction": 11.1, "charges": [{"charge": "+1", "starting_structures": "33, of which 1 shared their charge with a band, or had no bond to hold it", "it_is": "N bonded to an O", "bonds": ["O–N at 1.534 Å"], "its_anions": [{"atom": "O", "its_metals_(and_how_many_O_each_has)": "Ga at 1.84 Å (4 O), Ga at 1.92 Å (4 O)", "Bader_charge_e": -0.95}, {"atom": "N", "its_metals_(and_how_many_O_each_has)": "Ga at 1.90 Å (3 O), Ga at 1.91 Å (4 O)", "Bader_charge_e": -0.88}], "from_the_chosen_site_Å": 0.51, "film's_change": {"furthest_move": "O by 1.89 Å", "move_over_0.5_Å": "2 O and 2 Ga", "bonds_broken": "2 Ga–O", "bonds_made": "2 Ga–O"}, "atoms_within_3.5_Å_xyz": "O -0.08 0.72 -0.25; N 0.08 -0.72 0.25; Ga -1.33 -1.64 -0.63; Ga -0.05 0.55 -2.17; Ga -1.37 1.64 0.68; Ga -0.62 -0.91 2.02; O -0.92 -1.05 -2.35; O -1.74 0.68 2.21; O -2.98 -0.78 -0.38; O 1.71 0.58 -2.58; O 0.76 -0.24 3.10; O -1.36 1.69 -2.63; O -2.12 -2.06 1.73; O -0.51 3.16 1.34", "its_own_atoms'_wavenumbers_cm⁻¹": [797, 688, 627, 472, 350, 307], "highest_filled_Kohn–Sham_level,_where_it's_over_the_valence_edge_and_lies_at_the_defect,_from_the_conduction_edge_eV": {"r²SCAN": -1.63, "HSE06": -2.68, "DD-PBE0": -3.94, "HISS": -3.65, "HSE06, relaxed": -2.59}, "formation_energy_eV": {"r²SCAN": 6.06, "HSE06": 6.23, "DD-PBE0": 6.82, "HISS": 6.76, "HSE06, relaxed": 6.25}, "of_which_the_images'_correction_in_r²SCAN_eV": 0.04, "to_add_for_a_free_energy_eV": {"against": "1 bar of N₂ and 0.2 bar of O₂", "100 °C": -0.08}}, {"charge": "0", "starting_structures": "7, of which 1 shared their charge with a band, or had no bond to hold it", "its_anions": [{"atom": "N", "its_metals_(and_how_many_O_each_has)": "Ga at 1.89 Å (3 O), Ga at 1.92 Å (4 O), Ga at 1.92 Å (4 O)", "Bader_charge_e": -1.18, "spin": 0.77}], "atoms_with_at_least_0.1_of_the_hole's_spin": [{"atom": "N", "its_metals_(and_how_many_O_each_has)": "Ga at 1.89 Å (3 O), Ga at 1.92 Å (4 O), Ga at 1.92 Å (4 O)", "Bader_charge_e": -1.18, "spin": 0.77, "is_the_defect's_own_atom": true}], "from_the_chosen_site_Å": 0.08, "film's_change": {"furthest_move": "Ga by 0.07 Å"}, "atoms_within_3.5_Å_xyz": "N 0.00 0.00 0.00; Ga -0.92 -1.25 -1.07; Ga -0.29 -0.61 1.80; Ga -0.79 1.75 0.05; O -1.43 0.97 1.89; O -2.64 -0.63 -0.72; O -0.49 2.14 -1.82; O -1.72 -1.81 1.45; O -0.59 -0.58 -2.77; O 1.18 0.05 2.74; O 0.58 -2.37 2.05; O -0.65 -3.04 -0.70; Ga 0.25 1.03 -3.10; O 0.06 3.25 0.85; O -2.64 2.19 -0.13", "formation_energy_eV": {"r²SCAN": 4.84, "HSE06": 4.92, "DD-PBE0": 4.93, "HISS": 4.98, "HSE06, relaxed": 4.92}}, {"charge": "−1", "starting_structures": "25", "it_is": "a nitride ion", "its_anions": [{"atom": "N", "its_metals_(and_how_many_O_each_has)": "Ga at 1.84 Å (3 O), Ga at 1.84 Å (3 O), Ga at 1.88 Å (4 O)", "Bader_charge_e": -1.6}], "from_the_chosen_site_Å": 0.11, "film's_change": {"furthest_move": "Ga by 0.34 Å", "bonds_made": "1 Ga–O"}, "atoms_within_3.5_Å_xyz": "N 0.00 0.00 0.00; Ga -1.04 -1.17 -0.97; Ga -0.82 1.65 -0.05; Ga -0.49 -0.59 1.71; O -1.75 0.89 2.07; O -0.62 2.14 -1.88; O -0.85 -0.57 -2.75; O 0.95 0.01 2.79; O -2.87 -0.73 -0.70; O -1.91 -1.87 1.52; O 0.41 -2.41 2.01; O -0.84 -3.03 -0.68; Ga 0.07 0.97 -3.14; O -0.07 3.19 0.85; O -2.68 2.12 -0.08", "its_own_atoms'_wavenumbers_cm⁻¹": [724, 672, 485], "highest_filled_Kohn–Sham_level,_where_it's_over_the_valence_edge_and_lies_at_the_defect,_from_the_conduction_edge_eV": {"r²SCAN": -1.36, "HSE06": -2.32, "DD-PBE0": -3.55, "HISS": -3.19, "HSE06, relaxed": -2.34}, "formation_energy_eV": {"r²SCAN": 3.64, "HSE06": 3.37, "DD-PBE0": 2.87, "HISS": 3.12, "HSE06, relaxed": 3.34}, "of_which_the_images'_correction_in_r²SCAN_eV": 0.14, "to_add_for_a_free_energy_eV": {"against": "1 bar of N₂ and 0.2 bar of O₂", "100 °C": -0.05}}], "between_the_charges'_forms_in_r²SCAN_Å": {"+1 and 0": 0.6, "+1 and −1": 0.4, "0 and −1": 0.2}, "levels_from_the_conduction_edge_eV": {"(+1/−1)": {"r²SCAN": -1.21, "HSE06": -1.43, "DD-PBE0": -1.97, "HISS": -1.82, "HSE06, relaxed": -1.45}, "(+1/0)": {"r²SCAN": -1.22, "HSE06": -1.31, "DD-PBE0": -1.89, "HISS": -1.79, "HSE06, relaxed": -1.33}, "(0/−1)": {"r²SCAN": -1.2, "HSE06": -1.55, "DD-PBE0": -2.05, "HISS": -1.86, "HSE06, relaxed": -1.58}}, "those_levels_over_the_valence_edge_eV": {"(+1/−1)": {"r²SCAN": 0.91, "HSE06": 1.84, "DD-PBE0": 2.6, "HISS": 2.5, "HSE06, relaxed": 1.84}, "(+1/0)": {"r²SCAN": 0.9, "HSE06": 1.96, "DD-PBE0": 2.68, "HISS": 2.54, "HSE06, relaxed": 1.96}, "(0/−1)": {"r²SCAN": 0.92, "HSE06": 1.72, "DD-PBE0": 2.52, "HISS": 2.47, "HSE06, relaxed": 1.71}}, "correlation_energy_U,_the_second_electron's_level_less_the_first's_eV": {"r²SCAN": 0.02, "HSE06": -0.24, "DD-PBE0": -0.16, "HISS": -0.07, "HSE06, relaxed": -0.24}, "stablest_of_these_charges_at_the_conduction_edge,_before_any_hop": {"r²SCAN": "−1", "HSE06": "−1", "DD-PBE0": "−1", "HISS": "−1", "HSE06, relaxed": "−1"}, "those_methods_agree_on_it": true, "notes": ["Adding this defect and undoing it lowered the cell by 1.66 eV in r²SCAN, so the search began again from the lower cell, in which the chosen O may have moved, and all values are counted from that."], "note_on_the_runs": "A run of rough relaxations has up to four, with the time of all and the steps of the longest.", "run_times": ["rough r²SCAN relaxations of a search, in our DFT code, 109 runs (180 atoms): 69 to 2,683 s each on 4 vCPUs (AMD EPYC, Intel Xeon).", "relaxations with a learned potential, and not DFT, 8 runs (180 atoms): 4 to 8 s each on one shared H100.", "r²SCAN relaxation and single point, in our DFT code, 7 runs (180 atoms): 155 to 662 s each on 8 vCPUs (AMD EPYC, Intel Xeon).", "single points in HSE06, DD-PBE0, HISS, with the search for lower states, in our DFT code, 4 runs (180 atoms): 42 to 95 s each on one H100.", "HSE06 relaxation and single point, in our DFT code, 4 runs (180 atoms): 22 to 54 s each on one H100.", "r²SCAN force constants by finite differences, in our DFT code, 3 runs (180 atoms): 219 to 714 s each on 8 vCPUs (AMD EPYC, Intel Xeon).", "the molecule N₂ in each method, with its modes, in our DFT code (2 atoms): 323 s on 8 vCPUs (Intel Xeon).", "the molecule O₂ in each method, in our DFT code (2 atoms): 46 s on one H200.", "rough r²SCAN relaxations of a search, in our DFT code (180 atoms): 12 s on one H200.", "single points in r²SCAN, HSE06, DD-PBE0, HISS, with the search for lower states, in our DFT code (180 atoms): 139 s on one H100.", "single points in HSE06, with the search for lower states, in our DFT code (180 atoms): 42 s on one H100.", "r²SCAN relaxation and single point, in our DFT code (180 atoms): 14 s on one H200."]}